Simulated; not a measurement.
{"formula": "Ni2IrPd", "space_group": "Pmmm", "property": "magnetic ground state among collinear orders", "method": {"name": "r²SCAN", "program": "dft", "known_error": "On metals of V to Ni other than oxides and halides in our tests, it told rightly whether a magnet has a net moment or is an antiferromagnet in 82 of 96, made strong magnets' net moments 14% too large on average, and gave moments to 13 of 22 that have no magnetic order. Its competing phases and elements may have used any of our builds. Put on one zero, their energies agreed within 0.13 meV per atom in nine of ten, but about one magnetic run in fifty ended in another state."}, "notes": ["The moments are spins alone, and a site's is that within a sphere whose radius is about 0.4 of its atom's shortest bond.", "The values with spin–orbit coupling rest on a further run, with no atom moved and the spins started along c. All the others leave it out.", "Plain r²SCAN's moments in the antiferromagnetic metals that we tested were about right where the measured ones are large, but 1 to 2 μB too high where those are about 2 μB or less. Plain r²SCAN also gives moments, small or large, to many metals that have no magnetic order."], "caution": "Some of these results are doubtful; see the notes after them.", "values": {"magnetic_order": "antiferromagnetic", "kind_of_order_is_decided_in_this_method": true, "net_moment_μB_per_formula_unit": 0.0, "site_moments_μB": {"Ni": [0.75, -0.75]}, "with_spin_orbit": {"sizes_of_spin_moments_μB": {"Ni": 0.68}}, "without_it_on_the_same_k_points": {"sizes_of_spin_moments_μB": {"Ni": 0.73}}, "list_of_orders": [{"order": "parallel spins (0.9 μB on Ni and 0.8 μB on Ir)", "energy_meV_per_magnetic_atom": 0}, {"order": "the ground state's order (spins opposed in all of the Ni–Ni pairs at 2.55 Å, all at 2.64 Å, all at 2.82 Å, all at 3.62 Å and none at 3.67 Å)", "energy_meV_per_magnetic_atom": 1.4}, {"order": "spins opposed in all of the Ni–Ni pairs at 2.55 Å, all at 2.64 Å, none at 2.82 Å, all at 3.62 Å and none at 3.67 Å", "energy_meV_per_magnetic_atom": 20}, {"order": "spins opposed in all of the Ni–Ni pairs at 2.55 Å, none at 2.64 Å, all at 2.82 Å, none at 3.62 Å and all at 3.67 Å", "energy_meV_per_magnetic_atom": 23}]}, "structure": {"cell": {"a": 2.668, "b": 3.525, "c": 5.39}, "sites": [["Ni", "2q", 0, 0, 0.2373], ["Ir", "1f", 0.5, 0.5, 0], ["Pd", "1h", 0.5, 0.5, 0.5]], "relaxed_in": "r²SCAN", "starting_structure": "a calculated one from the Alexandria database"}, "ground_state": {"method": "r²SCAN", "program": "dft", "energy_above_hull_meV_per_atom": 72}, "notes_on_the_results": {"notes": ["By their coarse meshes of k-points, the list's energies can be several meV off.", "Spins are opposed in all of the Ni–Ni pairs at 2.56 Å and in all at 2.67 Å. The spins form alternating (112) layers, 1.7 Å apart.", "This is the lowest state found from 18 collinear starts. The list's distances and energies, per Ni, are from rougher runs with fewer k-points, on the structure relaxed from parallel spins. With the two compared states relaxed and with the full k-points, this state lies 5.5 meV per Ni below parallel spins. The list leaves out further states, from +25 up."]}}